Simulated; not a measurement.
{"formula": "Ba3Ag2Zn2P4", "space_group": "P-3m1", "property": "band gap", "method": {"name": "HSE06, without phonons or spin–orbit coupling, but for the values that name the coupling", "program": "dft", "known_error": "In our tests on 80 compounds of Cu or Ag, HSE06 missed the measured gap by 0.35 eV on average, and was usually too narrow."}, "notes": ["The change that spin–orbit coupling makes to the gap is from HSE06 made self-consistent with it.", "Coordinates of k are in the reciprocal axes of the conventional cell."], "caution": "Some of these results are doubtful; see the notes after them.", "structure": {"cell": {"a": 4.35, "c": 16.264}, "sites": [["Ba", "1a", 0, 0, 0], ["Ba", "2c", 0, 0, 0.2795], ["Ag", "2d", "1/3", "2/3", 0.1402], ["Zn", "2d", "1/3", "2/3", 0.5554], ["P", "2d", "1/3", "2/3", 0.405], ["P", "2d", "1/3", "2/3", 0.8609]], "relaxed_in": "r²SCAN+rVV10", "starting_structure": "a calculated one from the Open Quantum Materials Database"}, "values": {"band_gap_eV": 0.08, "gap_type": "indirect, but nearly direct", "valence_top_at": "Γ", "conduction_bottom_at": "A", "least_direct_gap_eV": 0.09, "least_direct_gap_at": "Γ", "band_gap_with_spin_orbit_eV": 0.08, "conduction_bottom_with_spin_orbit_at": "near k = (0, 0, 0.48)", "least_direct_gap_with_spin_orbit_eV": 0.09}, "ground_state": {"method": "r²SCAN+rVV10", "program": "dft", "energy_above_hull_meV_per_atom": 55, "band_gap_eV": 0.0, "magnetic_order": "none"}, "notes_on_the_results": {"notes": ["At their nearest, the two edges' k-points lie 0.19 Å⁻¹ apart.", "In so narrow a gap the coupling may have inverted the bands, which this calculation doesn't check.", "The remaining notes are on the crystal's structure and ground state.", "The ground state's bands, in r²SCAN+rVV10, touch or overlap only slightly, and that functional can close a real gap."]}, "run_times": {"this_property": ["HSE06 single point with band energies, 7 runs (11 atoms): from 61 s (36 k-points, bands at 3 k-points) to 1.9 min (72 k-points, bands at 4 k-points) on 16 vCPUs (AMD EPYC), summing to 9.3 min.", "r²SCAN+SOC single point with band energies (11 atoms, 144 k-points, with a search for the band edges over many further k-points): 37 s on 16 vCPUs (AMD EPYC).", "HSE06+SOC single point with band energies, 4 runs (11 atoms, 36 k-points): from 5.0 min (bands at 2 k-points) to 7.8 min (bands at 7 k-points) on 16 vCPUs (AMD EPYC), summing to 26 min.", "r²SCAN single point, 2 runs (11 atoms): 8 s (36 k-points) and 22 s (441 k-points) on 4 vCPUs (AMD EPYC).", "r²SCAN single point with band energies, 2 runs (11 atoms, 225 k-points): 14 s (bands at 111 k-points) and 23 s (bands at 388 k-points) on 16 vCPUs (AMD EPYC).", "r²SCAN single point with band energies, 2 runs (11 atoms, 225 k-points): 12 s (bands at 19 k-points) and 15 s (bands at 21 k-points) on 4 vCPUs (AMD EPYC).", "Together these used 9.7 vCPU-hours."]}}